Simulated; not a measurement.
{"formula": "CaMg30MnO32", "space_group": "P4/mmm", "property": "effective masses", "method": {"name": "r²SCAN+U without spin–orbit coupling or phonons, as the bare bands' conductivity masses, averaged over each edge's carriers at 300 K", "program": "The DFT code and BoltzTraP2 26.3.1"}, "notes": ["A carrier's mass is the harmonic mean over directions.", "The distance to the next band is the least at one k-point, among the states within 0.1 eV of the edge.", "A density-of-states mass is that of one band with both spins which would hold as many carriers.", "The moments are held in their order, which a real crystal may have lost at 300 K. Another order, even of nearly the same energy, can halve or double a heavy mass.", "Values are capped at 50 mₑ. A heavier mass is only rough, and the interpolation's noise can make it far too light.", "The calculated cell is nearly 32 copies of a smaller one. That folds the bands, so the next band can be the same one, brought from another wavevector.", "These masses can depend strongly on the U, and with the same U two codes differed by a quarter in one of our tests. Real carriers in such a crystal may hop as small polarons, which are left out.", "The remaining notes are on the crystal's structure and ground state.", "In our tests on oxides of divalent Mn or Ni, the gap in r²SCAN with a U was mostly too narrow, by up to 1.8 eV.", "r²SCAN+U can choose the wrong magnetic order, or give one to a crystal that really has none."], "caution": "Some of these results are doubtful; see the notes after them.", "structure": {"cell": {"a": 8.474, "c": 8.474}, "sites": [["Ca", "1a", 0, 0, 0], ["Mg", "1b", 0, 0, 0.5], ["Mg", "1d", 0.5, 0.5, 0.5], ["Mg", "2e", 0, 0.5, 0.5], ["Mg", "2f", 0, 0.5, 0], ["Mg", "4j", 0.2521, 0.2521, 0], ["Mg", "4k", 0.2503, 0.2503, 0.5], ["Mg", "8s", 0.253, 0, 0.2531], ["Mg", "8t", 0.2493, 0.5, 0.2514], ["Mn", "1c", 0.5, 0.5, 0], ["O", "2g", 0, 0, 0.2627], ["O", "2h", 0.5, 0.5, 0.2571], ["O", "4i", 0, 0.5, 0.2531], ["O", "4l", 0.262, 0, 0], ["O", "4m", 0.2519, 0, 0.5], ["O", "4n", 0.2454, 0.5, 0], ["O", "4o", 0.2497, 0.5, 0.5], ["O", "8r", 0.2501, 0.2501, 0.2498]], "relaxed_in": "r²SCAN+U (U = 1.7 eV on Mn)", "starting_structure": "a calculated one from the Materials Project"}, "values": {"electron_mass_mₑ": 0.37, "electron_density_of_states_mass_mₑ": 0.24, "effective_density_of_conduction_states_at_300_K_per_cm3": 2.9e+18, "distance_to_the_next_conduction_band_of_its_spin_eV": 0.97, "distance_to_the_conduction_bottom_of_the_other_spin_eV": 0.08, "hole_mass_mₑ": 36, "hole_masses_by_direction_mₑ": {"in the ab plane": 25, "along c": "over 50"}, "hole_density_of_states_mass_mₑ": 7.9, "effective_density_of_valence_states_at_300_K_per_cm3": 5.6e+20, "distance_to_the_next_valence_band_of_its_spin_eV": 0.08, "distance_to_the_valence_top_of_the_other_spin_eV": 1.91}, "ground_state": {"method": "r²SCAN+U", "program": "dft", "energy_above_hull_meV_per_atom": 20, "magnetic_order": "ferromagnetic", "kind_of_order_is_decided_in_this_method": false}, "notes_on_the_results": {"notes": ["Holes: 24.8 mₑ in the ab plane and 650 along c, with a harmonic mean of 36.5. Their density-of-states mass, that of one band with both spins which would hold as many carriers as all their valleys do, is 7.89 mₑ. At the edge's own wavevector, the next band of its spin lies 0.16 eV lower. Among the states within 0.1 eV of the edge, that vertical distance falls to about 0.08 eV. The other spin's edge lies about 1.91 eV lower.", "The remaining notes are on the crystal's structure and ground state.", "The magnetic order is undecided, since the lowest states are too close to rank with confidence. The spins lie 8.5 Å or more apart and hardly couple, so they would be paramagnetic at all but the lowest temperatures.", "The gap depends on the order: in r²SCAN+U and on the same k-points, another state, with opposed spins and no net moment, has a gap that is 0.06 eV wider."], "on_the_method": {"known_error": "We have no test on magnets or on bands as narrow as its holes', whose masses depend strongly on the functional and the U, and whose real carriers often hop as small polarons."}}, "run_times": {"this_property": ["r²SCAN+U single point with band energies, 7 runs (64 atoms, 128 k-points, spin-polarised): from 44 s (bands at 18 k-points) to 3.2 min (bands at 160 k-points) on 16 vCPUs (AMD EPYC), summing to 15 min.", "BoltzTraP2, band interpolation and Boltzmann transport (64 atoms, 4 bands, 98 irreducible k-points): 3 s on 4 vCPUs (AMD EPYC).", "Together these used 4.0 vCPU-hours."]}}